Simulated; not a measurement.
{"formula": "SnOF2", "space_group": "Pca2_1", "property": "orbital make-up of the electronic states", "method": {"name": "r²SCAN+rVV10, with Löwdin's projections of the states", "program": "our DFT code", "known_error": "In our tests on 61 crystals, our DFT code and VASP agreed within 0.05 eV on a centre and 1 point on a share nine times in ten, but another choice of orbitals often changes a share by 10 to 60% of itself, and typically moves a centre by 0.1 eV, or by 0.3 for an early metal's d and 0.7 for a metal's p."}, "notes": ["Our DFT code projects the states on free atoms' orbitals, made orthogonal by Löwdin's method, and our own script averages over energy, so counts and shares are approximate.", "A shell's centre is the mean energy of the middle 80% of its filled states, over all its element's atoms, and its marks are the means around their 10% and 90% points. Its count includes its share of the bonds, so a formally empty shell has one too.", "What a shell has below the lowest energy that is counted, as in the 2s bands of N, O and F, is left out, so its count can be short.", "Energies are from the valence-band top, and states are counted down to −12 eV, or −17 for Sn 5s. A shell may have gaps between its marks, so its centre is a mean and needn't be a level. Weight in a distant band can pull a mark far out, and the centre too.", "The shares of the highest filled and the lowest empty state are means over any states that are degenerate with them. Those within 0.3 eV can differ, since a flatter band nearby can outweigh that state.", "The rest of the states lies in shells that aren't named, such as most elements' outer s, or in no orbital, as between the atoms.", "These states are calculated without spin–orbit coupling, which would split Sn 5p.", "The remaining notes are on the crystal's structure and ground state.", "The gap of a halide in r²SCAN+rVV10 is typically 25 to 35% too narrow, by our tests."], "structure": {"cell": {"a": 5.159, "b": 7.509, "c": 5.164}, "sites": [["Sn", "4a", 0.0125, 0.1674, 0], ["O", "4a", 0.1461, 0.0628, 0.3478], ["F", "4a", 0.1701, 0.3881, 0.0748], ["F", "4a", 0.1811, 0.7407, 0.1782]], "relaxed_in": "r²SCAN+rVV10", "starting_structure": "a calculated one from the Open Quantum Materials Database"}, "values": {"filled_shells": {"Sn 5s": {"electrons_per_atom": 0.6, "centre_eV": -6.3, "lower_mark_eV": -8.2, "upper_mark_eV": -3.7}, "Sn 5p": {"electrons_per_atom": 0.8, "centre_eV": -3.72, "lower_mark_eV": -5.5, "upper_mark_eV": -1.6}, "O 2p": {"electrons_per_atom": 5.0, "centre_eV": -2.04, "lower_mark_eV": -5.4, "upper_mark_eV": -0.3}, "F 2p": {"electrons_per_atom": 5.6, "centre_eV": -2.21, "lower_mark_eV": -4.9, "upper_mark_eV": -0.5}}, "shares_within_0.3_eV_of_the_valence_band_top_percent": {"F 2p": 51, "O 2p": 47, "Sn 5p": 1, "the rest": 1}, "shares_within_0.3_eV_of_the_conduction_band_bottom_percent": {"Sn 5s": 57, "F 2p": 19, "O 2p": 4, "Sn 5p": 2, "the rest": 18}, "shares_of_the_highest_filled_state_percent": {"O 2p": 91, "F 2p": 7, "Sn 5p": 1, "the rest": 1}, "shares_of_the_lowest_empty_state_percent": {"Sn 5s": 61, "F 2p": 18, "O 2p": 2, "the rest": 18}}, "ground_state": {"method": "r²SCAN+rVV10", "program": "our DFT code", "energy_above_hull_meV_per_atom": 90, "magnetic_order": "none"}, "run_times": {"this_property": ["Our DFT code, r²SCAN+rVV10 single point with density of states (16 atoms, 100 k-points, 968-point k-mesh for the density of states): 38 s on 16 vCPUs (AMD EPYC)."]}}